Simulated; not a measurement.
{"formula": "Al4Si2O8(OH)F3", "space_group": "Pc", "property": "relaxed structure and formation energy", "method": {"name": "r²SCAN", "program": "dft", "known_error": "On oxides and halides in our tests, it missed measured formation enthalpies by 0.07 eV per atom and volumes by 1% on average. Its competing phases and elements may have used any of our builds. Put on one zero, their energies agreed within 0.13 meV per atom in nine of ten, but about one magnetic run in fifty ended in another state."}, "notes": ["The hull is built from a list of measured and predicted phases of these elements, in the same method. Most of those were relaxed by a learned potential and then loosely by DFT, which in a few left the potential's cell as it was.", "A label such as Al1 counts that element's sites, in the structure's order.", "The relaxed crystal is itself among the listed phases, one from the Materials Project.", "The gap in r²SCAN is typically 20 to 30% too narrow, by our tests."], "values": {"formation_energy_eV_per_atom": -3.196, "energy_above_hull_meV_per_atom": 4, "cohesive_energy_eV_per_atom": 6.05, "band_gap_eV": 6.71, "gap_is_direct": true, "least_direct_gap_eV": 6.71, "density_g_per_cm3": 3.52, "volume_Å3_per_atom": 9.1, "magnetic_order": "none", "dimensions_of_bonding": 3, "is_polar": true, "nearest_neighbours_Å": {"H–O": 0.96, "Si–O": 1.63, "Al–F": 1.79, "Al–O": 1.81}, "neighbours": {"Al1 and Al3": "5 O at 1.81 to 1.94 Å and 1 F at 1.82 Å [AlO₅F octahedron, angles 83 to 100°]", "Al2 and Al4": "2 F at 1.79 to 1.80 Å and 4 O at 1.88 to 1.90 Å [AlF₂O₄ octahedron, angles 83 to 101°]", "H": "1 O at 0.96 Å, facing 1 O at 2.14 Å (O–H···O 141°)", "Si1 and Si2": "4 O at 1.63 to 1.66 Å [SiO₄ tetrahedron]", "O1": "1 H at 0.96 Å and 2 Al at 1.81 and 1.82 Å (Al–O–Al 140°)", "O2, O3, O4, O5, O6, O7, O8 and O9": "1 Si at 1.63 to 1.66 Å and 2 Al at 1.88 to 1.94 Å", "F1, F2 and F3": "2 Al at 1.79 to 1.82 Å (142 to 145° apart)"}, "shortest_distances_of_other_pairs_Å": {"Al–Al": 2.81, "Al–Si": 3.18}, "lowest_mixture_of_other_formulas": [{"formula": "Al2SiO4F2", "space_group": "Pnma", "share_of_atoms": 0.711, "formation_energy_eV_per_atom": -3.428, "structure_is_from": "the Materials Project"}, {"formula": "AlO(OH)", "space_group": "Pnma", "share_of_atoms": 0.21, "formation_energy_eV_per_atom": -2.498, "structure_is_from": "the Materials Project"}, {"formula": "SiO2", "space_group": "P3_221", "share_of_atoms": 0.079, "formation_energy_eV_per_atom": -3.021, "structure_is_from": "the Materials Project"}], "energy_above_that_mixture_meV_per_atom": 4}, "measured": ["Measured on Al2SiO4F1.5(OH)0.5 (alloy, topaz, Pnma): density 3.532 g/cm³ (natural, 15.48% F, 2.45% water)."], "structure": {"cell": {"a": 4.663, "b": 8.843, "c": 9.594, "beta": 119.05}, "sites": [["Al", "2a", 0, 0.1193, 0], ["Al", "2a", 0.0221, 0.3809, 0.8355], ["Al", "2a", 0.3333, 0.1193, 0.3378], ["Al", "2a", 0.6874, 0.3814, 0.5002], ["H", "2a", 0.8356, -0.0029, 0.7564], ["Si", "2a", 0.3591, 0.1925, 0.6679], ["Si", "2a", 0.6587, 0.3111, 0.1676], ["O", "2a", 0.0405, 0.0033, 0.8542], ["O", "2a", 0.0514, 0.2811, 0.6673], ["O", "2a", 0.3174, 0.0063, 0.6686], ["O", "2a", 0.3129, 0.2631, 0.0108], ["O", "2a", 0.3929, 0.2417, 0.5114], ["O", "2a", 0.6278, 0.2612, 0.3253], ["O", "2a", 0.7019, 0.2421, 0.8264], ["O", "2a", 0.7193, 0.4941, 0.1682], ["O", "2a", 0.9635, 0.219, 0.1665], ["F", "2a", 0.3539, 0.498, 0.3605], ["F", "2a", 0.6683, 0.003, 0.4814], ["F", "2a", 0.9687, 0.4988, 0.9748]], "relaxed_in": "r²SCAN", "before_relaxation": {"source": "a calculated one from the Materials Project", "space_group": "Pc", "cell": {"a": 4.734, "b": 8.93, "c": 9.711, "beta": 119.04}, "sites": [["Al", "2a", 0, 0.1182, 0], ["Al", "2a", 0.024, 0.3814, 0.8354], ["Al", "2a", 0.3333, 0.1198, 0.3375], ["Al", "2a", 0.6894, 0.382, 0.5006], ["H", "2a", 0.863, 0.0158, 0.7501], ["Si", "2a", 0.3611, 0.1928, 0.6679], ["Si", "2a", 0.6578, 0.3104, 0.1675], ["O", "2a", 0.0429, 0.002, 0.8554], ["O", "2a", 0.0557, 0.283, 0.6677], ["O", "2a", 0.3108, 0.0078, 0.668], ["O", "2a", 0.3111, 0.2636, 0.0115], ["O", "2a", 0.3973, 0.2415, 0.5122], ["O", "2a", 0.6244, 0.2619, 0.3246], ["O", "2a", 0.7058, 0.2408, 0.8251], ["O", "2a", 0.7238, 0.4929, 0.1682], ["O", "2a", 0.9608, 0.2175, 0.1657], ["F", "2a", 0.3578, 0.4993, 0.362], ["F", "2a", 0.6673, 0.0029, 0.4811], ["F", "2a", 0.9689, 0.4997, 0.9732]]}}, "notes_on_the_results": {"notes": ["DFT reaches this structure both by itself and after a learned potential has taken the relaxation's first steps. No distortion of lower symmetry was looked for, except any that an order of spins or orbitals brings, so the crystal may be unstable against one.", "Through their 5 O and 1 F, Al1 and Al3 each share edges with 2 Al, and corners with 2 Al (Al–O/F–Al 140 to 142°) and 4 Si. Through their 4 O and 2 F, Al2 and Al4 each share edges with 2 Al, and corners with 2 Al (Al–F–Al 144 to 145°) and 4 Si. Through its 4 O, each Si shares corners with 8 Al.", "The formation energy is relative to fcc Al, H₂ molecules, diamond Si, O₂ molecules and F₂ molecules.", "Another structure of this formula, one from the Materials Project in space group P2_1, lies 1 meV per atom above the crystal, which counts as a tie, and has nearly the same volume.", "No moments survive from a start with parallel spins.", "The band gap is direct, at Γ."]}, "run_times": {"relaxation_and_ground_state": ["The learned potential PET-MAD, first guess at the structure, which DFT may not use (38 atoms): 37 s on 4 vCPUs (AMD EPYC).", "r²SCAN single point, 3 runs (38 atoms): from 13 s (24 k-points, spin-polarised) to 19 s (108 k-points) on 16 vCPUs (Intel Xeon), summing to 49 s.", "r²SCAN relaxation, 2 runs (38 atoms): 11 s (20 k-points, 6 steps) and 23 s (36 k-points, 5 steps) on 16 vCPUs (Intel Xeon).", "r²SCAN single point with band energies, 2 runs (38 atoms, 36 k-points): 16 s (bands at 5 k-points) and 34 s (bands at 70 k-points) on 16 vCPUs (Intel Xeon).", "Together these used 38 vCPU-minutes."]}}